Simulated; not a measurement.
{"formula": "KTl3Br6", "space_group": "P2_1/c", "property": "orbital make-up of the electronic states", "method": {"name": "r²SCAN+rVV10, with Löwdin's projections of the states", "program": "our DFT code", "known_error": "In our tests on 61 crystals, our DFT code and VASP agreed within 0.05 eV on a centre and 1 point on a share nine times in ten, but another choice of orbitals often changes a share by 10 to 60% of itself, and typically moves a centre by 0.1 eV, or by 0.3 for an early metal's d and 0.7 for a metal's p."}, "notes": ["Our DFT code projects the states on free atoms' orbitals, made orthogonal by Löwdin's method, and our own script averages over energy, so counts and shares are approximate.", "A shell's centre is the mean energy of the middle 80% of its filled states, over all its element's atoms, and its marks are the means around their 10% and 90% points. Its count includes its share of the bonds, so a formally empty shell has one too.", "Energies are from the valence-band top, and states are counted down to −17 eV. A shell may have gaps between its marks, so its centre is a mean and needn't be a level. Weight in a distant band can pull a mark far out, and the centre too.", "The shares of the highest filled and the lowest empty state are means over any states that are degenerate with them. Those within 0.3 eV can differ, since a flatter band nearby can outweigh that state.", "The rest of the states lies in shells that aren't named, such as most elements' outer s, or in no orbital, as between the atoms. Most metals' empty p shells aren't projected on, so their neighbours' counts and shares take in part of that weight.", "These states are calculated without spin–orbit coupling, which would split Br 4p and Tl 6p.", "The remaining notes are on the crystal's structure and ground state.", "The gap of a halide in r²SCAN+rVV10 is typically 25 to 35% too narrow, by our tests."], "structure": {"cell": {"a": 7.291, "b": 8.509, "c": 12.651, "beta": 120.87}, "sites": [["K", "2a", 0, 0, 0], ["Tl", "2d", 0.5, 0, 0.5], ["Tl", "4e", 0.1952, 0.0964, 0.7462], ["Br", "4e", 0.1354, 0.1595, 0.4554], ["Br", "4e", 0.285, 0.7154, 0.4272], ["Br", "4e", 0.4095, 0.0589, 0.264]], "relaxed_in": "r²SCAN+rVV10", "starting_structure": "a calculated one from the Alexandria database"}, "values": {"filled_shells": {"K 3p": {"electrons_per_atom": 6.0, "centre_eV": -12.31, "lower_mark_eV": -12.4, "upper_mark_eV": -12.3}, "Tl 6s": {"electrons_per_atom": 1.7, "centre_eV": -3.79, "lower_mark_eV": -6.0, "upper_mark_eV": -0.3}, "Tl 6p": {"electrons_per_atom": 1.0, "centre_eV": null, "lower_mark_eV": null, "upper_mark_eV": -1.3}, "Br 4p": {"electrons_per_atom": 5.4, "centre_eV": -1.43, "lower_mark_eV": -3.3, "upper_mark_eV": -0.5}}, "shares_within_0.3_eV_of_the_valence_band_top_percent": {"Br 4p": 71, "Tl 6s": 26, "Tl 6p": 1, "the rest": 1}, "shares_within_0.3_eV_of_the_conduction_band_bottom_percent": {"Br 4p": 52, "Tl 6s": 40, "Tl 6p": 3, "the rest": 5}, "shares_of_the_highest_filled_state_percent": {"Br 4p": 68, "Tl 6s": 29, "Tl 6p": 1, "the rest": 1}, "shares_of_the_lowest_empty_state_percent": {"Br 4p": 49, "Tl 6s": 40, "Tl 6p": 2, "the rest": 9}}, "ground_state": {"method": "r²SCAN+rVV10", "program": "our DFT code", "energy_above_hull_meV_per_atom": 18, "magnetic_order": "none"}, "notes_on_the_results": {"notes": ["Part of Tl 6p lies far down, among the s bands, which pull its lower mark down to −14.0 eV, and can pull its centre too, which comes out at −4.84 eV, so neither is given as a value.", "The highest energy at which K 3p holds most of the states is −12.27 eV, and the next band begins 1.45 eV above that."]}, "run_times": {"this_property": ["Our DFT code, r²SCAN+rVV10 single point with density of states (20 atoms, 36 k-points, 280-point k-mesh for the density of states): 32 s on 16 vCPUs (AMD EPYC)."]}}